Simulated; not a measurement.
{"formula": "Na3Ga(HPO4)(PO4)(OH)", "space_group": "C2/m", "property": "Seebeck coefficient against doping and temperature", "of": {"carriers": "electrons"}, "method": {"name": "Boltzmann equation at a constant relaxation time, on r²SCAN's bands with spin–orbit coupling", "program": "The DFT code and BoltzTraP2 26.3.1", "known_error": "In our only tests with gaps over 1 eV in r²SCAN, on three oxides and TiCoSb, whose gaps reach 2.2 eV, it fell short of all 14 measured coefficients, typically by a third."}, "notes": ["BoltzTraP2 interpolated the bands from 93 k-points that symmetry leaves distinct, and misses further points near the edges by about 1 meV.", "Each mass is that of one parabolic band with as many electrons and the same conductivity or Seebeck coefficient.", "The values without an axis are for grains of all orientations side by side. In so low a symmetry the axes are the conductivity's principal ones, which are found anew at each doping and temperature.", "While one sign of carrier conducts, the coefficient depends on how the relaxation time changes with energy, and not on its length. The second set of values has scattering in proportion to the density of states, which in doped crystals missed measurements by more, nearly always falling short, and sometimes had the wrong sign.", "The highest power factor is sought among the dopings of 10¹⁷ to 10²¹ per cm³ that give the coefficient the carriers' own sign, and leave the Fermi level within 0.5 eV of the gap.", "Doping only moves the Fermi level in the static crystal's bands, which is crude at 10²¹ per cm³. Phonon drag and polarons are left out, and whether the crystal can be so doped or so heated isn't calculated.", "The remaining notes are on the crystal's structure and ground state.", "The gap in r²SCAN is typically 20 to 30% too narrow, by our tests."], "caution": "Some of these results are doubtful; see the notes after them.", "values": {"net_doping_per_cm3": [1e+18, 1e+19, 1e+20, 1e+21], "seebeck_coefficient_microvolt_per_K": {"300 K": [-403, -213, -68, null], "600 K": [-494, -298, -124, null], "900 K": [-547, -350, -166, null]}, "seebeck_coefficient_with_scattering_by_density_of_states_microvolt_per_K": {"300 K": [-354, -170, -45, null], "600 K": [-445, -252, -88, null], "900 K": [-497, -301, -123, null]}, "seebeck_coefficient_by_axis_microvolt_per_K": {"best conducting": {"300 K": [-403, -213, -69, null], "600 K": [-494, -298, -124, null], "900 K": [-547, -350, -166, null]}, "second": {"300 K": [-404, -213, -68, null], "600 K": [-494, -298, -124, null], "900 K": [-547, -350, -166, null]}, "third": {"300 K": [-404, -213, -68, null], "600 K": [-493, -298, -123, null], "900 K": [-546, -349, -165, null]}}, "conductivity_over_relaxation_time_1e18_per_ohm_m_s": {"300 K": [0.056, 0.56, 5.4, null], "600 K": [0.055, 0.54, 5.3, null], "900 K": [0.053, 0.53, 5.2, null]}, "conductivity_over_relaxation_time_by_axis_1e18_per_ohm_m_s": {"best conducting": {"300 K": [0.058, 0.58, 5.6, null], "600 K": [0.057, 0.57, 5.5, null], "900 K": [0.055, 0.55, 5.4, null]}, "second": {"300 K": [0.057, 0.56, 5.5, null], "600 K": [0.055, 0.55, 5.4, null], "900 K": [0.054, 0.54, 5.3, null]}, "third": {"300 K": [0.053, 0.53, 5.1, null], "600 K": [0.052, 0.51, 5.0, null], "900 K": [0.05, 0.5, 4.9, null]}}, "fermi_level_above_the_conduction_band_bottom_eV": {"300 K": [-0.06, 0.01, 0.15, null], "600 K": [-0.17, -0.04, 0.14, null], "900 K": [-0.3, -0.12, 0.11, null]}, "conductivity_mass_in_electron_masses": {"300 K": [0.5, 0.51, 0.52, null], "600 K": [0.52, 0.52, 0.53, null], "900 K": [0.53, 0.53, 0.54, null]}, "seebeck_mass_in_electron_masses": {"300 K": [0.5, 0.5, 0.5, null], "600 K": [0.5, 0.5, 0.5, null], "900 K": [0.5, 0.5, 0.51, null]}, "highest_power_factor_over_relaxation_time_1e10_W_per_m_K2_s": {"300 K": 2.9, "600 K": 8.1, "900 K": 15}, "doping_at_that_power_factor_per_cm3": {"300 K": 3e+19, "600 K": 8e+19, "900 K": 2e+20}, "seebeck_coefficient_at_that_power_factor_microvolt_per_K": {"300 K": -130, "600 K": -136, "900 K": -134}, "gap_of_these_bands_eV": 4.92}, "structure": {"cell": {"a": 15.384, "b": 7.151, "c": 7.031, "beta": 96.48}, "sites": [["Na", "4e", 0.25, 0.25, 0], ["Na", "4h", 0, 0.2358, 0.5], ["Na", "4i", 0.3873, 0, 0.789], ["Ga", "4f", 0.25, 0.25, 0.5], ["H", "4i", 0.0588, 0, 0.893], ["H", "4i", 0.189, 0, 0.6827], ["P", "4i", 0.1188, 0, 0.2015], ["P", "4i", 0.3799, 0, 0.2743], ["O", "4i", 0.0269, 0, 0.2605], ["O", "4i", 0.117, 0, 0.974], ["O", "4i", 0.2411, 0, 0.6179], ["O", "4i", 0.3332, 0, 0.072], ["O", "4i", 0.4786, 0, 0.2829], ["O", "8j", 0.147, 0.3227, 0.6148], ["O", "8j", 0.17, 0.178, 0.2648]], "relaxed_in": "r²SCAN", "starting_structure": "a calculated one from the Materials Project"}, "ground_state": {"method": "r²SCAN", "program": "dft", "energy_above_hull_meV_per_atom": 0, "magnetic_order": "none"}, "notes_on_the_results": {"notes": ["The bands have a gap of 4.92 eV, against a gap of 4.92 eV without spin–orbit coupling.", "Within 0.3 eV of their bottom, the conduction bands have minima at Γ (one valley).", "A null Seebeck coefficient at one doping is where the Fermi level would lie over 0.5 eV beyond the gap, which wasn't calculated."]}, "run_times": {"this_property": ["r²SCAN+SOC single point with band energies, 3 runs (34 atoms, 36 k-points): from 31 s (bands at 14 k-points) to 47 s (bands at 37 k-points) on 16 vCPUs, summing to 2.0 min.", "BoltzTraP2, band interpolation and Boltzmann transport (34 atoms, 10 bands, 93 irreducible k-points): 6 s on 4 vCPUs (AMD EPYC).", "BoltzTraP2, band interpolation and search for valleys (34 atoms, 10 bands, 93 irreducible k-points): 3 s on 4 vCPUs (AMD EPYC).", "Together these used 33 vCPU-minutes."]}}